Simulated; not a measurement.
{"material": "amorphous Sn₀.₇La₀.₃O₁.₈₅ on InAs", "family": "amorphous insulators on silicon, germanium and other cubic channels", "design": {"channel": "InAs", "host": "Sn", "guest": "La", "share": 0.3, "nitrogen": 0}, "what": "one cell of amorphous Sn₀.₇La₀.₃O₁.₈₅", "formula": "La12Sn28O74", "method": "Quenched from the melt with the learned potential PET-MAD, which also gave the vibrations, and relaxed with its cell in r²SCAN (our DFT code). The gap with vibrations is from one snapshot, so its difference from the gap at rest is noisy. A gap is at Γ. It passes over one filled level for every 20 anions, and up to as many empty ones that are spread over fewer than ten atoms. The optical permittivity is from r²SCAN in VASP.", "check_against_measurements": {"summary": "This method failed its check, against internal photoemission from one group on 12 channels and photoemission from seven groups on silicon. Between channels, a change in the insulator's conduction edge over the channel's valence edge was 0.68 eV off (root mean square), where 0.5 was allowed and predicting no change gives 0.70. A change of insulator was 0.69 eV off for electrons, against 0.64, and 0.87 for holes, against 0.92. Without silica, both were about twice as far off as predicting no change. Against internal photoemission, the conduction edges of insulators other than silica lay 0.5 eV too low on silicon, on average, and 0.5 eV too high on germanium. Barriers for holes were 0.7 eV too high on average, and Al₂O₃'s and HfO₂'s on silicon 0.9 to 2.3 eV too high. Nine of the alloy channels weren't compared, SiGe among them. The channel's gap, which the barrier for electrons subtracts, is unchecked, as are the density, the permittivity and the bonds.", "properties": {}}, "caveats": ["By our own rule, a cell is partly crystallised if its cations' strongest Bragg peak is over half a perfect crystal's. Glassy ones have 0.15 to 0.4 of it, and some lie between.", "The hybrid's gaps of these glasses can miss those of real films by about 2 eV either way. Silica's is 9.9 eV against a measured 8.9 (Afanas'ev and Stesmans, 2000)."], "quench_ps": 13.8, "partly_crystallised": false, "density_g_cm3": 6.247, "optical_permittivity_zz": 4.04, "gap_ev": {"r2scan": 2.397, "hse06": 3.41, "dielectric_dependent_pbe0": 4.123, "dielectric_dependent_pbe0_with_vibrations": 3.81}, "cations": {"La": {"anions_around": 7.333, "median_bond_angstrom": 2.531}, "Sn": {"anions_around": 5.571, "median_bond_angstrom": 2.052}}, "largest_force_left_ev_angstrom": 0.023, "structure_from_learned_potential": {"lattice_angstrom": [[11.819, 0.0, 0.0], [0.0, 11.819, 0.0], [0.0, 0.0, 11.819]], "sites_fractional": [["La", 0.3941, 0.3433, 0.6124], ["O", 0.1177, 0.1955, 0.4016], ["O", 0.4699, 0.7201, 0.431], ["O", 0.6237, 0.6138, 0.2826], ["O", 0.3547, 0.4668, 0.7751], ["O", 0.9642, 0.6047, 0.8993], ["La", 0.8011, 0.4693, 0.9348], ["La", 0.6958, 0.8009, 0.1572], ["O", 0.8066, 0.1052, 0.7662], ["Sn", 0.5259, 0.219, 0.1131], ["O", 0.2873, 0.7014, 0.1389], ["O", 0.2635, 0.7539, 0.5559], ["Sn", 0.1879, 0.0882, 0.6554], ["Sn", 0.1692, 0.6338, 0.469], ["O", 0.8619, 0.3957, 0.3245], ["O", 0.5566, 0.8153, 0.9957], ["O", 0.5816, 0.3934, 0.8072], ["Sn", 0.7656, 0.116, 0.9497], ["O", 0.1608, 0.1828, 0.9656], ["O", 0.2608, 0.4205, 0.9945], ["Sn", 0.14, 0.0302, 0.4075], ["La", 0.1158, 0.9858, 0.9197], ["O", 0.6754, 0.308, 0.6164], ["O", 0.153, 0.2952, 0.1754], ["La", 0.3563, 0.685, 0.7241], ["Sn", 0.3749, 0.8649, 0.49], ["O", 0.8294, 0.9156, 0.5904], ["O", 0.4582, 0.9758, 0.394], ["O", 0.0738, 0.745, 0.387], ["O", 0.2695, 0.0095, 0.5205], ["O", 0.9028, 0.1992, 0.5713], ["O", 0.3586, 0.8363, 0.8627], ["O", 0.3674, 0.2702, 0.1809], ["O", 0.7825, 0.9564, 0.283], ["Sn", 0.3941, 0.9643, 0.2327], ["Sn", 0.5875, 0.4853, 0.1568], ["O", 0.7466, 0.4233, 0.116], ["O", 0.0595, 0.0106, 0.5605], ["O", 0.9903, 0.3507, 0.9792], ["Sn", 0.766, 0.2917, 0.2229], ["Sn", 0.6308, 0.4849, 0.6757], ["O", 0.3085, 0.3378, 0.4255], ["Sn", 0.6421, 0.7244, 0.883], ["O", 0.6954, 0.689, 0.588], ["O", 0.6136, 0.5712, 0.9958], ["O", 0.9636, 0.693, 0.6378], ["Sn", 0.4749, 0.4893, 0.9025], ["La", 0.1555, 0.4853, 0.836], ["O", 0.9958, 0.9073, 0.7723], ["O", 0.0529, 0.7993, 0.9714], ["La", 0.1328, 0.8164, 0.2042], ["Sn", 0.6086, 0.623, 0.453], ["Sn", 0.9398, 0.6962, 0.0494], ["Sn", 0.6457, 0.1715, 0.7132], ["O", 0.7114, 0.4883, 0.5086], ["Sn", 0.0162, 0.7413, 0.795], ["O", 0.7878, 0.9786, 0.0479], ["O", 0.4327, 0.5434, 0.1912], ["Sn", 0.2557, 0.2383, 0.307], ["Sn", 0.6564, 0.8674, 0.6107], ["La", 0.6384, 0.0456, 0.3911], ["O", 0.6711, 0.8514, 0.4411], ["Sn", 0.9036, 0.0008, 0.175], ["O", 0.4731, 0.8605, 0.6307], ["O", 0.2966, 0.8434, 0.3278], ["O", 0.0186, 0.9599, 0.3215], ["O", 0.2271, 0.2465, 0.6384], ["O", 0.7918, 0.2843, 0.8724], ["O", 0.9162, 0.4362, 0.5524], ["O", 0.7813, 0.5325, 0.7367], ["O", 0.8363, 0.6199, 0.1661], ["O", 0.9243, 0.8248, 0.1686], ["O", 0.3801, 0.625, 0.938], ["O", 0.8572, 0.6393, 0.4158], ["O", 0.1926, 0.5189, 0.5899], ["O", 0.6174, 0.1073, 0.8716], ["Sn", 0.4037, 0.6894, 0.2769], ["O", 0.5554, 0.6194, 0.7815], ["O", 0.1682, 0.6746, 0.7865], ["Sn", 0.3874, 0.7774, 0.018], ["Sn", 0.9552, 0.254, 0.8281], ["O", 0.2802, 0.5988, 0.3474], ["O", 0.9401, 0.1293, 0.9509], ["O", 0.5051, 0.5267, 0.5675], ["O", 0.2614, 0.0245, 0.7853], ["O", 0.4197, 0.1606, 0.9865], ["O", 0.9008, 0.1842, 0.1881], ["O", 0.4893, 0.8153, 0.1985], ["O", 0.7828, 0.7333, 0.9761], ["O", 0.0431, 0.1232, 0.7522], ["O", 0.6939, 0.195, 0.0885], ["O", 0.0561, 0.6157, 0.1591], ["La", 0.8915, 0.8346, 0.425], ["Sn", 0.8042, 0.3207, 0.4975], ["O", 0.0784, 0.5033, 0.3683], ["O", 0.5221, 0.073, 0.2038], ["O", 0.5029, 0.3801, 0.0347], ["O", 0.6371, 0.0427, 0.5987], ["Sn", 0.0321, 0.2154, 0.0805], ["O", 0.3104, 0.9223, 0.0868], ["Sn", 0.9336, 0.5507, 0.291], ["La", 0.0914, 0.3537, 0.5325], ["Sn", 0.9188, 0.0382, 0.6589], ["La", 0.4544, 0.0018, 0.8151], ["O", 0.2586, 0.0682, 0.2808], ["O", 0.6548, 0.8565, 0.7788], ["O", 0.0575, 0.0373, 0.1127], ["O", 0.74, 0.2192, 0.3782], ["La", 0.2258, 0.5027, 0.1826], ["O", 0.5911, 0.3281, 0.2386], ["O", 0.4755, 0.1818, 0.6973], ["Sn", 0.2929, 0.2621, 0.0254], ["Sn", 0.847, 0.5866, 0.584], ["O", 0.0322, 0.3711, 0.7421]]}, "structure_after_r2scan": {"lattice_angstrom": [[12.143, 0.197, -0.121], [0.197, 11.663, -0.031], [-0.121, -0.031, 11.594]], "sites_fractional": [["La", 0.3906, 0.3503, 0.6058], ["O", 0.1213, 0.1905, 0.4154], ["O", 0.4721, 0.7222, 0.4279], ["O", 0.6352, 0.6107, 0.2783], ["O", 0.3607, 0.4728, 0.7737], ["O", 0.9711, 0.6071, 0.8979], ["La", 0.8077, 0.477, 0.951], ["La", 0.6903, 0.7963, 0.1578], ["O", 0.7998, 0.0989, 0.7618], ["Sn", 0.5243, 0.2144, 0.107], ["O", 0.2861, 0.6997, 0.1348], ["O", 0.2719, 0.7585, 0.557], ["Sn", 0.1852, 0.0962, 0.6568], ["Sn", 0.1687, 0.6426, 0.4777], ["O", 0.8643, 0.3848, 0.3268], ["O", 0.5616, 0.8155, 0.9938], ["O", 0.5795, 0.3868, 0.8008], ["Sn", 0.7705, 0.1186, 0.941], ["O", 0.1584, 0.1813, 0.9772], ["O", 0.2514, 0.4187, 0.9961], ["Sn", 0.133, 0.0217, 0.411], ["La", 0.1218, 0.985, 0.9207], ["O", 0.6852, 0.309, 0.6155], ["O", 0.1373, 0.2993, 0.1921], ["La", 0.3608, 0.6914, 0.7272], ["Sn", 0.3774, 0.8714, 0.491], ["O", 0.8289, 0.9214, 0.5862], ["O", 0.4525, 0.9836, 0.3907], ["O", 0.0799, 0.7641, 0.3989], ["O", 0.2667, 0.0112, 0.5223], ["O", 0.9098, 0.1977, 0.5701], ["O", 0.3702, 0.8404, 0.8617], ["O", 0.3574, 0.2537, 0.1785], ["O", 0.7755, 0.9567, 0.2715], ["Sn", 0.3863, 0.9661, 0.2286], ["Sn", 0.5809, 0.4806, 0.1607], ["O", 0.7333, 0.4137, 0.1201], ["O", 0.0626, 0.0058, 0.5673], ["O", 0.9847, 0.3531, 0.9957], ["Sn", 0.7613, 0.2815, 0.2235], ["Sn", 0.6364, 0.4795, 0.6747], ["O", 0.2989, 0.3429, 0.418], ["Sn", 0.6464, 0.7268, 0.877], ["O", 0.6977, 0.6942, 0.5823], ["O", 0.6099, 0.5672, 0.0026], ["O", 0.9609, 0.6918, 0.6399], ["Sn", 0.4835, 0.4904, 0.8997], ["La", 0.1651, 0.4942, 0.8273], ["O", 0.9927, 0.9121, 0.7753], ["O", 0.051, 0.8031, 0.9782], ["La", 0.1331, 0.8166, 0.2015], ["Sn", 0.6086, 0.6224, 0.4496], ["Sn", 0.9459, 0.6942, 0.0516], ["Sn", 0.643, 0.1739, 0.708], ["O", 0.7167, 0.4895, 0.5051], ["Sn", 0.0159, 0.745, 0.7968], ["O", 0.7971, 0.9744, 0.0318], ["O", 0.4326, 0.5352, 0.2116], ["Sn", 0.247, 0.2308, 0.3088], ["Sn", 0.6607, 0.8731, 0.6047], ["La", 0.6322, 0.0478, 0.3788], ["O", 0.6685, 0.8543, 0.4307], ["Sn", 0.9, 0.9954, 0.1688], ["O", 0.4794, 0.8658, 0.6297], ["O", 0.2987, 0.8439, 0.3271], ["O", 0.0076, 0.9664, 0.3221], ["O", 0.2291, 0.2551, 0.6469], ["O", 0.7993, 0.2898, 0.8719], ["O", 0.9152, 0.4355, 0.5585], ["O", 0.7779, 0.5372, 0.7415], ["O", 0.8546, 0.5884, 0.1484], ["O", 0.9168, 0.8149, 0.176], ["O", 0.3859, 0.6255, 0.9399], ["O", 0.8641, 0.6387, 0.4127], ["O", 0.1936, 0.5221, 0.5969], ["O", 0.6183, 0.1163, 0.8693], ["Sn", 0.3923, 0.6894, 0.279], ["O", 0.5587, 0.6191, 0.7802], ["O", 0.1699, 0.6897, 0.787], ["Sn", 0.3936, 0.7785, 0.021], ["Sn", 0.962, 0.2635, 0.8382], ["O", 0.2722, 0.6047, 0.3526], ["O", 0.9436, 0.1313, 0.9521], ["O", 0.513, 0.5239, 0.5616], ["O", 0.2641, 0.0326, 0.788], ["O", 0.4204, 0.1618, 0.973], ["O", 0.8971, 0.1777, 0.1877], ["O", 0.4787, 0.8083, 0.1898], ["O", 0.7816, 0.7181, 0.9779], ["O", 0.0442, 0.1289, 0.7549], ["O", 0.6902, 0.1838, 0.0885], ["O", 0.0653, 0.6211, 0.1645], ["La", 0.8912, 0.8363, 0.4213], ["Sn", 0.8098, 0.319, 0.497], ["O", 0.0777, 0.5061, 0.3764], ["O", 0.5161, 0.0623, 0.1897], ["O", 0.4936, 0.3781, 0.0355], ["O", 0.6342, 0.0468, 0.5887], ["Sn", 0.0307, 0.2114, 0.091], ["O", 0.3043, 0.9245, 0.0802], ["Sn", 0.9351, 0.538, 0.2929], ["La", 0.0894, 0.3579, 0.5349], ["Sn", 0.9213, 0.0406, 0.6607], ["La", 0.4566, 0.0089, 0.8111], ["O", 0.2457, 0.0609, 0.2783], ["O", 0.6612, 0.8603, 0.7757], ["O", 0.0549, 0.0279, 0.1146], ["O", 0.7408, 0.2141, 0.3814], ["La", 0.2234, 0.4972, 0.1903], ["O", 0.5852, 0.3175, 0.2408], ["O", 0.4774, 0.1878, 0.6846], ["Sn", 0.2931, 0.2588, 0.0171], ["Sn", 0.8443, 0.5888, 0.5867], ["O", 0.0381, 0.3765, 0.7501]]}, "run_times": ["r²SCAN and HSE06 on the channel's crystal in our DFT code (8 atoms): 52 s on 16 vCPUs (AMD EPYC).", "melt, quench and vibrations of the glass with PET-MAD, 6 runs (114 atoms): 973 to 2,774 s each on 4 vCPUs (AMD EPYC, Intel Xeon).", "r²SCAN relaxation of the glass in our DFT code, 6 runs (114 atoms): 178 to 932 s each on 16 vCPUs (AMD EPYC, Intel Xeon).", "levels of the glass in our DFT code, once with HSE06 and twice with dielectric-dependent PBE0, 6 runs (114 atoms): 423 to 770 s each on 16 vCPUs (AMD EPYC, Intel Xeon).", "melt and quench of the insulator on the channel with PET-MAD, 10 runs (254 atoms): 618 to 1,556 s each on 16 vCPUs (AMD EPYC, Intel Xeon).", "r²SCAN relaxation of the stack in our DFT code, 10 runs (254 atoms): 526 to 1,559 s each on 16 vCPUs (AMD EPYC, Intel Xeon)."]}